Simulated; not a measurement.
{"formula": "Ba2TmReO6", "space_group": "Fm-3m", "property": "magnetic ground state among collinear orders", "method": {"name": "r²SCAN", "program": "our DFT code", "known_error": "On oxides and halides that come out as metals without a U in our tests, it told rightly whether a magnet has a net moment or is an antiferromagnet in 25 of 44, and gave moments to 32 of 38 that have no magnetic order. Its competing phases and elements may have used one too. Put on one zero, their energies agreed within 0.13 meV per atom in nine of ten, but about one magnetic run in fifty ended in another state."}, "notes": ["The moments are spins alone, and a site's is that within a sphere whose radius is about 0.4 of its atom's shortest bond. That holds only a third to three quarters of a 4d or 5d ion's spin.", "The values with spin–orbit coupling rest on a further run, with no atom moved and the spins started along c. All the others leave it out. That run, and the one without it on the same k-points, are VASP's in r²SCAN, since our DFT code can't add it with our PAW files that hold 4f electrons in the core. VASP's hold them there too.", "The polarisation is averaged over about 0.1 eV.", "Tm is calculated as trivalent, with its 4f electrons held in the core, so their moment and levels are left out. Its PAW file is pslibrary's, regenerated with an added f projector that was set by agreement with VASP.", "Without a U, r²SCAN can turn an insulating oxide or halide with moments into a metal.", "The ground state's values with spin–orbit coupling are our DFT code's without it, plus the changes that VASP finds in r²SCAN, since our DFT code can't add it with our PAW files that hold 4f electrons in the core.", "The magnetic orders were compared without spin–orbit coupling, which is strong on Re, and can change which is lowest.", "r²SCAN can give a metal moments that are too large, or that the real one lacks, and can choose the wrong order."], "caution": "Some of these results are doubtful; see the notes after them.", "values": {"magnetic_order_without_4f_moments": "ferromagnetic", "kind_of_order_is_decided_in_this_method": false, "net_moment_without_4f_moments_μB_per_formula_unit": 2.0, "magnetisation_without_4f_moments_T": 0.16, "site_moments_without_4f_moments_μB": {"Re": 0.92, "O": 0.04}, "spin_polarisation_at_fermi_level_percent_without_4f_moments": 100, "whole_band_gap_of_the_insulating_spin_eV": 3.07, "with_spin_orbit": {"sizes_of_spin_moments_without_4f_moments_μB": {"Re": 0.9}, "net_spin_moment_without_4f_moments_μB_per_formula_unit": 1.93}, "without_it_on_the_same_k_points": {"sizes_of_spin_moments_without_4f_moments_μB": {"Re": 0.94}, "net_spin_moment_without_4f_moments_μB_per_formula_unit": 2.0}, "list_of_orders": [{"order": "parallel spins", "energy_meV_per_magnetic_atom": 0}, {"order": "spins opposed in 1/4 of the Re–Re pairs at 5.88 Å", "energy_meV_per_magnetic_atom": 1.6}, {"order": "spins opposed in half of the Re–Re pairs at 5.88 Å", "energy_meV_per_magnetic_atom": 3.6}, {"order": "spins opposed in 2/3 of the Re–Re pairs at 5.88 Å", "energy_meV_per_magnetic_atom": 40}]}, "structure": {"cell": {"a": 8.321}, "sites": [["Ba", "8c", 0.25, 0.25, 0.25], ["Tm", "4a", 0, 0, 0], ["Re", "4b", 0.5, 0.5, 0.5], ["O", "24e", 0.2634, 0, 0]], "relaxed_in": "r²SCAN", "starting_structure": "a calculated one from the Materials Project"}, "ground_state": {"method": "r²SCAN", "program": "our DFT code", "energy_above_hull_meV_per_atom": 0}, "notes_on_the_results": {"notes": ["By their coarse meshes of k-points, the list's energies can be several meV off.", "The magnetic order is undecided, since the lowest states are too close to rank with confidence. The values are for one of them.", "No state is clearly lower than this one, of those found from nine collinear starts. The list's distances and energies, per Re, are from rougher runs with fewer k-points, on the structure relaxed from parallel spins. An order that turns over less often, as with two layers up and two down, lies closer to parallel spins, at +1.6 meV per Re in the rougher runs, but isn't counted as the best other state. The list leaves out the state without moments, which lies at +340.", "The Re ions lie on a symmetry axis and, by a rough count from the net moment, may have their d level partly filled. Uniform strains that split it led to no clearly lower state, but no run started from a Jahn–Teller distortion that alternates from ion to ion. So r²SCAN could have missed a gap that needs such a distortion, or an order of the orbitals or charges.", "It is a half-metal, with its gap in the minority spin.", "Spin–orbit coupling takes the ground state's density of states at the Fermi level from 0.40 to 0.24 per eV per atom."]}}